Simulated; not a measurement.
{"material": "Two layers of MoSi₂N₄, parallel, with added electrons or holes", "series": ["Two layers of MoSi₂N₄, parallel: the density of added electrons changes"], "method": "Plane-wave PAW DFT in VASP, for free-standing layers, in r²SCAN+rVV10, rev-vdW-DF2, rev-vdW-DF2 with spin–orbit coupling and LDA at 550 eV and 30×30 k-points. Each method's structures were relaxed with no field or carriers, and their atoms are held, so only the electrons respond. Electrons are added, or for a negative density taken away, with Fermi–Dirac fillings at 300 K and a truncated Coulomb interaction. So their field is the same on both sides, as between two distant, equal gates. A point is null where that field would pull the electrons out into the vacuum. Energies are the electrons' free energies. There is no magnetism, and spin–orbit coupling only where it's named, though it can decide which valleys the carriers fill. VASP's BRMIX warning comes at the first mixing, since the runs start from neutral atoms. Each layer's type of structure is assumed, and it may never have been made in that form. The FFT grids are set by hand, so that compared runs share them, and VASP warns wherever one is under its accurate size.", "definitions": "A stacking's letters are its planes' sites from the bottom, with capitals for the anions and a space between layers. Two layers are parallel if the sites run the same way from the first plane of each to its second. In the eclipsed stacking the facing anions lie over each other, and the hollow ones are a third and two thirds of the cell's long diagonal from it. The bridge lies midway between the hollows. The second hollow is the first's mirror image, with the opposite steps. The potential's step is the electrostatic potential in the vacuum above less that below, and so is positive where the dipole points up. With carriers, each side's sloping potential is carried on to the plane midway between the outermost atoms. Each list runs over the stated points.", "known_errors": ["Against measurements, r²SCAN+rVV10's mean absolute error, as a share of their mean, is 38% for the steps of MoS₂'s and WSe₂'s bilayers with up to 5×10¹² carriers/cm² (Deb et al., arXiv:2206.12215; 9 values, mostly too high; 82% in changes between like cases, with 8 of 13 the right way; mark missed). The marks are our own, and were set beforehand. In rev-vdW-DF2 with spin–orbit coupling the error is 52%, with 13 of those changes the right way. Those devices had one gate, where this calculation has two, and their authors warn that the probe underestimates the step under a gate.", "With the atoms held, the lattice's own response is missing."], "added_electrons_1e13_per_cm2": [-3, -1, -0.3, 0, 0.3, 1, 3], "first hollow (AbBcBbA BcCaCcB)": {"potential's_step_mV": {"r²SCAN+rVV10": [12.7, 38.4, 85.2, 129.7, 75.3, 34.0, 17.0], "LDA": [15.0, 42.7, 91.9, 135.8, 82.3, 38.2, 19.5]}, "carriers'_share_on_each_layer_from_the_bottom": {"r²SCAN+rVV10": [[0.59, 0.41], [0.72, 0.28], [0.86, 0.14], null, [0.06, 0.94], [0.27, 0.73], [0.41, 0.59]], "LDA": [[0.6, 0.4], [0.73, 0.27], [0.87, 0.13], null, [0.05, 0.95], [0.25, 0.75], [0.4, 0.6]]}, "Fermi_level_over_the_carriers'_band_edge_meV": {"r²SCAN+rVV10": [-57.0, -6.0, 33.0, null, -26.0, 6.0, 44.0], "LDA": [-58.0, -7.0, 33.0, null, -25.0, 9.0, 47.0]}}, "energies_meV_per_cell": {"the bridge over the first hollow (AbBcBbA BcCaCcB)": {"r²SCAN+rVV10": [12.6, 12.63, 12.57, 12.51, 12.58, 12.6, 12.51], "LDA": [9.84, 9.89, 9.82, 9.75, 9.82, 9.85, 9.74]}}, "r²SCAN+rVV10_structure_of_the_first_hollow": {"cell_A": [[2.5036, -1.4454, 0.0], [2.5036, 1.4454, 0.0], [0.0, 0.0, 32.0]], "fractional_positions": {"N": "0.0000 0.0000 0.2360; 0.3333 0.3333 0.3057; 0.3333 0.3333 0.3836; 0.0000 0.0000 0.4532; 0.3333 0.3333 0.5468; 0.6667 0.6667 0.6164; 0.6667 0.6667 0.6943; 0.3333 0.3333 0.7640", "Si": "0.3333 0.3333 0.2515; 0.3333 0.3333 0.4378; 0.6667 0.6667 0.5622; 0.6667 0.6667 0.7485", "Mo": "0.6667 0.6667 0.3446; 0.0000 0.0000 0.6554"}}, "run_times": ["r²SCAN+rVV10 relaxation in VASP, 3 runs (7 to 14 atoms): 217 to 772 s each on 16 vCPUs (AMD EPYC, Intel Xeon).", "r²SCAN+rVV10 relaxation in VASP (14 atoms): 1,007 s on 32 vCPUs (Intel Xeon).", "r²SCAN+rVV10 single point with carriers in VASP, 14 runs (14 atoms): 377 to 2,840 s each on 32 vCPUs (AMD EPYC, Intel Xeon).", "rev-vdW-DF2 relaxation in VASP (7 atoms): 238 s on 8 vCPUs (AMD EPYC).", "rev-vdW-DF2 relaxation in VASP, 2 runs (14 atoms): 456 to 815 s each on 16 vCPUs (AMD EPYC).", "rev-vdW-DF2 single point with carriers in VASP, 14 runs (14 atoms): 146 to 564 s each on 32 vCPUs (AMD EPYC, Intel Xeon).", "rev-vdW-DF2 single point with carriers and spin–orbit coupling in VASP, 7 runs (14 atoms): 1,133 to 3,047 s each on 32 vCPUs (AMD EPYC, Intel Xeon).", "LDA relaxation in VASP (7 atoms): 139 s on 8 vCPUs (AMD EPYC).", "LDA relaxation in VASP, 2 runs (14 atoms): 297 to 869 s each on 16 vCPUs (AMD EPYC).", "LDA single point with carriers in VASP, 14 runs (14 atoms): 157 to 829 s each on 32 vCPUs (AMD EPYC, Intel Xeon)."]}